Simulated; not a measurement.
{"formula": "CaFeAmO4", "space_group": "Cmc2_1", "property": "magnetic ground state among collinear orders", "method": {"name": "r²SCAN+U (U = 2.5 eV on Fe)", "program": "dft", "known_error": "On oxides and halides with a U in our tests, it told rightly whether a magnet has a net moment or is an antiferromagnet in 158 of 184, missed measured ordered moments by 0.3 μB on average, and gave an order to 10 of 11 that really have none."}, "notes": ["The moments are spins alone, and a site's is that within a sphere whose radius is about 0.4 of its atom's shortest bond.", "A label such as O1 counts that element's sites, in the structure's order.", "The values with spin–orbit coupling rest on a further run, with no atom moved and the spins started along c. All the others leave it out.", "Nearly all the compounds of Am from which the hull is built are copies of like elements' compounds, so a missing competing phase is likelier than usual.", "A partly filled 5f shell has several states in r²SCAN, and a calculation can end in one that is up to 0.1 eV per atom above the lowest, with another gap and another ranking of the magnetic orders. In our tests against measurement, r²SCAN bound trivalent americium too weakly, by about 0.8 eV for each Am atom, and tetravalent by 0.4. So it can make americium divalent where it really isn't.", "The moments on americium are the spins alone, without the orbital moment. In trivalent americium, the usual kind, the orbital moment cancels the spin, so americium may really have no moment.", "The fillings of the 5f orbitals in these states weren't compared, so some of the difference between them may not be a coupling of the spins.", "r²SCAN puts the filled 5f levels of americium too high and the empty ones too low, so the real gap may be much wider than r²SCAN's, as it was by 1.5 to 2 eV in our tests of three dioxides.", "The ground state's two gaps alone don't show whether spin–orbit coupling has inverted the bands.", "With spin–orbit coupling a gap in r²SCAN+U is usually too narrow, unless the bands are inverted, so it needn't be nearer the real one than the gap without."], "caution": "Some of these results are doubtful; see the notes after them.", "structure": {"cell": {"a": 5.408, "b": 11.859, "c": 5.594}, "sites": [["Ca", "4a", 0, 0.1043, 0], ["Fe", "4a", 0, 0.2459, 0.4806], ["Am", "4a", 0, 0.3884, 0.9617], ["O", "4a", 0, 0.0795, 0.4144], ["O", "4a", 0, 0.4251, 0.5569], ["O", "8b", 0.2486, 0.2285, 0.7352]], "relaxed_in": "r²SCAN+U (U = 2.5 eV on Fe)", "starting_structure": "a guess, made by putting other elements into another crystal's structure, with its cell estimated from like compounds, by learned potentials and a fit to DFT's volumes"}, "values": {"magnetic_order": "ferrimagnetic", "kind_of_order_is_decided_in_this_method": false, "net_moment_μB_per_formula_unit": 6.0, "magnetisation_T": 0.78, "site_moments_μB": {"Fe": [3.88, -3.88], "Am": 5.34, "O1": [0.12, -0.12], "O2": [0.03, -0.09]}, "with_spin_orbit": {"sizes_of_spin_moments_μB": {"Fe": 3.87, "Am": 5.16}, "net_spin_moment_μB_per_formula_unit": 5.84}, "without_it_on_the_same_k_points": {"sizes_of_spin_moments_μB": {"Fe": 3.87, "Am": 5.34}, "net_spin_moment_μB_per_formula_unit": 6.0}, "list_of_orders": [{"order": "the ground state's order (spins opposed in half of the Am–Fe pairs at 3.15 Å, half at 3.21 Å, all of the Fe–Fe pairs at 3.91 Å, half of the Am–Fe pairs at 4.33 Å and none of the Am–Am pairs at 5.12 Å)", "energy_meV_per_magnetic_atom": -125}, {"order": "spins opposed in all of the Am–Fe pairs at 3.15 Å, none at 3.21 Å, all of the Fe–Fe pairs at 3.91 Å, none of the Am–Fe pairs at 4.33 Å and all of the Am–Am pairs at 5.12 Å", "energy_meV_per_magnetic_atom": -114}, {"order": "spins opposed in all of the Am–Fe pairs at 3.15 Å, none at 3.21 Å, all of the Fe–Fe pairs at 3.91 Å, all of the Am–Fe pairs at 4.33 Å and all of the Am–Am pairs at 5.12 Å", "energy_meV_per_magnetic_atom": -103}, {"order": "Am opposed to Fe (spins opposed in all of the Am–Fe pairs at 3.15 Å, all at 3.21 Å, none of the Fe–Fe pairs at 3.91 Å, all of the Am–Fe pairs at 4.33 Å and none of the Am–Am pairs at 5.12 Å)", "energy_meV_per_magnetic_atom": -57}, {"order": "parallel spins", "energy_meV_per_magnetic_atom": 0}]}, "ground_state": {"method": "r²SCAN+U", "program": "dft", "energy_above_hull_meV_per_atom": 76}, "notes_on_the_results": {"notes": ["By their coarse meshes of k-points, the list's energies can be several meV off.", "The lowest calculated mixture of competing phases rests on the fitted energy of Fe, with which that metal's compounds are usually off by 0.1 eV for each of its atoms, and seldom by over 0.3. Alloys and other metal-rich compounds of Fe are left out in r²SCAN+U, and one of them might lower the mixture.", "The magnetic order is undecided, since the lowest states are too close to rank with confidence. One of them has opposed spins and no net moment, and the values are for another. Spins are opposed in half of the Am–Fe pairs at 3.14 Å and in half at 3.18 Å. The pairs that O bridges at over 140° are Fe–O–Fe at 3.89 Å (165°), all opposed; Am–O–Fe at 4.34 Å (155°), half opposed; and Am–O–Am at 5.09 Å (168°) and 5.41 Å (161°), all parallel.", "No state is clearly lower than this one, of those found from 15 collinear starts. The list's distances and energies, per Fe or Am atom, are from rougher runs with fewer k-points, on the structure relaxed from parallel spins. With the two compared states relaxed and with the full k-points, this state lies 128 meV per Fe or Am atom below parallel spins. The gap depends on the order: in r²SCAN+U and on the same k-points, another state, with opposed spins and no net moment, has a gap that is 0.20 eV wider. The list leaves out further states, from −100 up.", "The electrons with a U may settle in several states, and this is the lowest that a search found in this cell."]}}